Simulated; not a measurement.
{"formula": "Y2Rh2In3", "space_group": "C2/m", "property": "orbital make-up of the electronic states", "method": {"name": "r²SCAN, with Löwdin's projections of the states", "program": "our DFT code", "known_error": "In our tests on 61 crystals, our DFT code and VASP agreed within 0.05 eV on a centre and 1 point on a share nine times in ten, but another choice of orbitals often changes a share by 10 to 60% of itself, and typically moves a centre by 0.1 eV, or by 0.3 for an early metal's d and 0.7 for a metal's p."}, "notes": ["Our DFT code projects the states on free atoms' orbitals, made orthogonal by Löwdin's method, and our own script averages over energy, so counts and shares are approximate.", "A shell's centre is the mean energy of the middle 80% of its filled states, over all its element's atoms, and its marks are the means around their 10% and 90% points. Its count includes its share of the bonds, so a formally empty shell has one too.", "Energies are from the Fermi level, and states are counted down to −12 eV, or −17 for Y 4d, In 5s and In 5p. A shell may have gaps between its marks, so its centre is a mean and needn't be a level. Weight in a distant band can pull a mark far out, and the centre too.", "Densities of states are of both spins, and are converged to about 5%, except beside narrow peaks and in dips. Those at the Fermi level are averaged over about 0.1 eV, so beside a steep edge they take in its tail.", "The rest of the states lies in shells that aren't named, such as most elements' outer s, or in no orbital, as between the atoms. Most metals' empty p shells aren't projected on, so their neighbours' counts and shares take in part of that weight.", "The d shell of Y is wide enough to take in part of the neighbours' states, so its weight in the filled states and at the Fermi level can be too high.", "These states are calculated without spin–orbit coupling, which would split In 5p."], "values": {"filled_shells": {"Y 4d": {"electrons_per_atom": 1.9, "centre_eV": -2.37, "lower_mark_eV": -5.8, "upper_mark_eV": -0.4}, "Rh 4d": {"electrons_per_atom": 8.4, "centre_eV": -2.41, "lower_mark_eV": -3.6, "upper_mark_eV": -1.3}, "In 5s": {"electrons_per_atom": 1.1, "centre_eV": -6.22, "lower_mark_eV": -8.3, "upper_mark_eV": -2.2}, "In 5p": {"electrons_per_atom": 2.2, "centre_eV": -2.97, "lower_mark_eV": -6.5, "upper_mark_eV": -0.6}}, "states_at_the_fermi_level_per_eV_per_atom": 0.47, "mean_states_per_eV_per_atom_in_ranges_from_the_fermi_level": {"−1.5 to 0 eV": 0.56, "−0.3 to 0 eV": 0.46, "0 to 0.3 eV": 0.57, "0 to 1.5 eV": 0.52}, "shares_at_the_fermi_level_percent": {"Y 4d": 36, "In 5p": 32, "Rh 4d": 19, "In 5s": 4, "the rest": 10}, "states_at_the_fermi_level_per_eV_per_atom_of_its_element": {"Y 4d": 0.59, "Rh 4d": 0.32, "In 5s": 0.039, "In 5p": 0.34}}, "structure": {"cell": {"a": 10.06, "b": 4.388, "c": 7.36, "beta": 111.71}, "sites": [["Y", "4i", 0.3524, 0, 0.2108], ["Rh", "4i", 0.3581, 0, 0.8064], ["In", "2a", 0, 0, 0], ["In", "4i", 0.1327, 0, 0.449]], "relaxed_in": "r²SCAN", "starting_structure": "a calculated one from the Alexandria database"}, "ground_state": {"method": "r²SCAN", "program": "our DFT code", "energy_above_hull_meV_per_atom": 24, "magnetic_order": "none"}, "notes_on_the_results": {"notes": ["Within 1.5 eV of the Fermi level the density of states, per eV and atom and averaged over about 0.1 eV, is highest (0.74) at the upper end of that range. Within 1.5 eV of the Fermi level it is lowest (0.30) at +1.05 eV."]}, "run_times": {"this_property": ["Our DFT code, r²SCAN single point with density of states (7 atoms, 405 k-points, 2,890-point k-mesh for the density of states): 42 s on 16 vCPUs (AMD EPYC)."]}}